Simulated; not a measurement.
{"formula": "ZnGeAs2", "space_group": "I-42d", "property": "the elastic constants, and the bulk, shear and Young's moduli, in a hybrid", "method": {"name": "small strains in a hybrid, starting from the crystal as relaxed in PBE0", "program": "dft", "run_in": "PBE0", "as_run": ["The DFT code strained the relaxed crystal in PBE0. Its stresses are corrected for a coarse k-mesh by runs of r²SCAN."], "in_general": "The crystal is strained slightly along each independent direction, in the hybrid that relaxed it and its own magnetic order. Each cell's atoms are relaxed on a coarse k-mesh, and r²SCAN's change of stress on a fine one corrects for that, except in a magnetic or correlated insulator, or where a strain nearly closes r²SCAN's gap. The moduli are Hill's means at 0 K. The DFT code relaxes the crystal and each strained cell's atoms, and gives the stresses. Our own scripts combine them and fit the constants."}, "notes": ["The DFT code strained the relaxed crystal in PBE0. Its stresses are corrected for a coarse k-mesh by runs of r²SCAN."], "structure": {"cell": {"a": 5.696, "c": 11.196}, "sites": [["Zn", "4a", 0, 0, 0], ["Ge", "4b", 0, 0, 0.5], ["As", "8d", 0.254, 0.25, 0.125]], "relaxed_in": "PBE0", "starting_structure": "a measured one from the Crystallography Open Database"}, "values": {"bulk_modulus_in_GPa": 70, "shear_modulus_in_GPa": 44, "Young's_modulus_in_GPa": 109}, "notes_on_the_results": {"notes": ["Elastic constants in GPa (atoms relaxed under strains of about 1%, x along a and y in the plane of a and b): C₁₁ = 111, C₁₂ = 48.5, C₁₃ = 50.3, C₃₃ = 110, C₄₄ = 57.1, C₆₆ = 55.4.", "A polycrystal, by Hill's mean: bulk modulus 70.0 GPa, shear modulus 44.0 GPa, Young's modulus 109 GPa, Poisson's ratio 0.24.", "Held at the hybrid's lattice and not its own, and with its atoms relaxed, r²SCAN gives a bulk modulus of 67.4 GPa and a shear modulus of 43.6 GPa."]}, "run_times": {"this_calculation": ["r²SCAN relaxation in a fixed cell for the elastic constants, 5 runs (8 atoms, 288 k-points): from 12 s (3 steps) to 60 s (5 steps) on 16 vCPUs (AMD EPYC), summing to 2.6 min.", "PBE0 relaxation in a fixed cell for the elastic constants, 4 runs (8 atoms, 75 k-points, 2 steps): 73 s to 3.0 min each on 16 vCPUs (AMD EPYC), summing to 7.9 min.", "r²SCAN single point for the elastic constants, 8 runs (8 atoms): from 8 s (75 k-points) to 25 s (288 k-points) on 4 vCPUs (AMD EPYC), summing to 2.1 min.", "Together these used 2.9 vCPU-hours."]}}